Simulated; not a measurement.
{"formula": "CsIF2", "space_group": "P6_3/mmc", "property": "band gap", "method": {"name": "HSE06, without phonons or spin–orbit coupling, but for the values that name the coupling", "program": "dft", "known_error": "In our tests on 150 semiconductors to which it gave 1 to 4 eV, HSE06 missed the measured gap by 0.3 eV on average, and was up to about 1 eV too narrow in ionic ones."}, "notes": ["The change that spin–orbit coupling makes to the gap is from HSE06 made self-consistent with it.", "In our tests on 16 gaps under 4 eV, HSE06 with the coupling was 0.2 eV narrower than measured on average, and it can be 1 eV narrower in an ionic crystal."], "values": {"band_gap_eV": 3.93, "gap_type": "direct", "valence_top_at": "Γ", "conduction_bottom_at": "Γ", "least_direct_gap_eV": 3.93, "band_gap_with_spin_orbit_eV": 3.64, "least_direct_gap_with_spin_orbit_eV": 3.64}, "structure": {"cell": {"a": 4.981, "c": 12.269}, "sites": [["Cs", "2a", 0, 0, 0], ["I", "2c", "1/3", "2/3", 0.25], ["F", "4f", "1/3", "2/3", 0.0785]], "relaxed_in": "r²SCAN", "starting_structure": "a calculated one from the Alexandria database"}, "ground_state": {"method": "r²SCAN", "program": "dft", "energy_above_hull_meV_per_atom": 0, "band_gap_eV": 3.0, "band_gap_with_spin_orbit_eV": 2.73, "magnetic_order": "none"}, "run_times": {"this_property": ["HSE06 single point with band energies (8 atoms, 50 k-points, bands at 4 k-points): 24 s on 16 vCPUs (Intel Xeon).", "HSE06 single point (8 atoms, 32 k-points): 9 s on 16 vCPUs (Intel Xeon).", "HSE06+SOC single point (8 atoms, 32 k-points): 48 s on 16 vCPUs (Intel Xeon).", "Together these used 22 vCPU-minutes."]}}